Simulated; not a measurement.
{"formula": "Gd2MgGe2", "space_group": "P4/mbm", "property": "magnetic moments under pressure", "method": {"name": "r²SCAN, from cells of slightly less and more volume with the shape and atoms relaxed, at 0 K", "program": "dft", "known_error": "In our tests of r²SCAN on three strongly magnetic metals, the net moment's fall with pressure was within 12% of the measured one in two of them, but three times too small in YFe₂, and in 29 crystals whose d ln m/d ln V was 1 or more, another meta-GGA found no magnetic order in half, and typically differed by a factor of two in the rest."}, "notes": ["The remaining notes are on the crystal's structure and ground state.", "r²SCAN can choose the wrong magnetic order in a metal."], "values": {"log_moment_slope_with_log_volume": 0.04, "hydrostatic_bulk_modulus_GPa": 74.4}, "structure": {"cell": {"a": 7.302, "c": 4.304}, "sites": [["Gd", "4g", 0.1773, 0.6773, 0], ["Mg", "2b", 0, 0, 0.5], ["Ge", "4h", 0.3777, 0.8777, 0.5]], "relaxed_in": "r²SCAN", "starting_structure": "a measured one from the Crystallography Open Database"}, "ground_state": {"method": "r²SCAN", "program": "dft", "energy_above_hull_meV_per_atom": 0, "magnetic_order": "antiferromagnetic"}, "notes_on_the_results": {"notes": ["With 2% less and more volume (steps of 0.02 in ln V), and the shape and atoms relaxed, in the same magnetic order, the pressure changes by +1.55 and −1.43 GPa, which is a bulk modulus of 74.4 GPa. Each 1% of volume changes a by 0.36% and c by 0.28%.", "The integral of the spin density's size, which is 3.02 μB per atom, changes by −0.08% when squeezed and by +0.08% when stretched, so d ln m/d ln V is 0.04."]}, "run_times": {"this_property": ["r²SCAN relaxation in a fixed cell, 6 runs (20 atoms, 192 k-points, spin-polarised): from 41 s (1 step) to 94 s (3 steps) on 16 vCPUs (AMD EPYC), summing to 6.7 min."]}}